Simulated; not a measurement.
{"formula": "KTaO3", "space_group": "Pm-3m", "property": "the electronic permittivity and Born charges in a chosen functional, on the same structure", "method": {"name": "the electrons' response, starting from the crystal as relaxed in r²SCAN", "program": "our DFT code", "settings": {"functional": "r2scan"}, "run_in": "r²SCAN", "as_run": ["Our DFT code calculated the response to a field by perturbation theory in r²SCAN, on the structure from r²SCAN."], "by_quantity": ["birefringence: r²SCAN, on the structure from r²SCAN, of the electrons alone, at long wavelengths; in size", "electronic permittivity: r²SCAN, on the structure from r²SCAN", "refractive index: r²SCAN, on the structure from r²SCAN, of the electrons alone, at long wavelengths"], "in_general": "Perturbation theory in the chosen functional, with no U, gives the electrons' response to a uniform field, with local fields and exchange and correlation. The structure and magnetic order stay the ground state's, so a difference between functionals is the electrons' alone. Against about 20 crystals' measurements, the mean permittivity in PBEsol was typically 10% high, in r²SCAN 4% high and in HSE06 2% off, more at narrow gaps. Our DFT code, or in a repeat VASP, gives the permittivity and the Born charges, and our own scripts impose the crystal's symmetry and the charges' sum rule, and take square roots for the indices."}, "notes": ["Our DFT code calculated the response to a field by perturbation theory in r²SCAN, on the structure from r²SCAN."], "structure": {"cell": {"a": 3.99}, "sites": [["K", "1a", 0, 0, 0], ["Ta", "1b", 0.5, 0.5, 0.5], ["O", "3c", 0, 0.5, 0.5]], "relaxed_in": "r²SCAN", "starting_structure": "a measured one from the Crystallography Open Database"}, "values": {"electronic_permittivity_in_r²SCAN": 4.91, "refractive_index_in_r²SCAN": 2.216, "birefringence_in_r²SCAN": 0}, "notes_on_the_results": {"notes": ["Electronic permittivity ε∞, with the ions held: 4.91. Well below the gap and above the vibrations, the mean gives a refractive index of 2.216.", "Born charges in e, as means over directions: K +1.13, Ta +8.55, O −3.23 (principal values −6.39, −1.65 and −1.65)."]}, "run_times": {"this_calculation": ["Our DFT code, r²SCAN single point (5 atoms, 128 k-points): 1 s on 4 vCPUs (Intel Xeon).", "Our DFT code, r²SCAN DFPT permittivity and Born charges with their ground state (5 atoms, 128 k-points, 128-point k-mesh for the field's response in a reduced basis): 72 s on 4 vCPUs (Intel Xeon).", "Together these used 4.9 vCPU-minutes."]}}